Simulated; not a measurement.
{"formula": "La2Mn3CuGe4", "space_group": "P-4m2", "property": "orbital make-up of the electronic states", "method": {"name": "r²SCAN, with Löwdin's projections of the states", "program": "our DFT code", "known_error": "In our tests on 61 crystals, our DFT code and VASP agreed within 0.05 eV on a centre and 1 point on a share nine times in ten, but another choice of orbitals often changes a share by 10 to 60% of itself, and typically moves a centre by 0.1 eV, or by 0.3 for an early metal's d and 0.7 for a metal's p."}, "notes": ["Our DFT code projects the states on free atoms' orbitals, made orthogonal by Löwdin's method, and our own script averages over energy, so counts and shares are approximate.", "A shell's centre is the mean energy of the middle 80% of its filled states, over all its element's atoms, and its marks are the means around their 10% and 90% points. Its count includes its share of the bonds, so a formally empty shell has one too.", "Energies are from the Fermi level, and states are counted down to −12 eV, or −17 for La 5d, Ge 4s and Ge 4p. A shell may have gaps between its marks, so its centre is a mean and needn't be a level. Weight in a distant band can pull a mark far out, and the centre too.", "Densities of states are of both spins, and are converged to about 5%, except beside narrow peaks and in dips. Those at the Fermi level are averaged over about 0.1 eV, so beside a steep edge they take in its tail.", "The rest of the states lies in shells that aren't named, such as most elements' outer s, or in no orbital, as between the atoms. Most metals' empty p shells aren't projected on, so their neighbours' counts and shares take in part of that weight.", "The d shell of La is wide enough to take in part of the neighbours' states, so its weight in the filled states and at the Fermi level can be too high.", "The f shell of La is empty in the free atom, so its count is mixed in from other states, and its weight in the filled states and at the Fermi level depends much on the projection.", "The remaining notes are on the crystal's structure and ground state.", "r²SCAN can give a metal moments that are too large, or that the real one lacks, and can choose the wrong order."], "caution": "The crystal's structure or ground state is in some doubt; see the notes after the results.", "structure": {"cell": {"a": 4.229, "c": 10.821}, "sites": [["La", "2g", 0, 0.5, 0.2557], ["Mn", "1a", 0, 0, 0], ["Mn", "1b", 0.5, 0.5, 0], ["Mn", "1c", 0.5, 0.5, 0.5], ["Cu", "1d", 0, 0, 0.5], ["Ge", "2g", 0, 0.5, 0.6233], ["Ge", "2g", 0, 0.5, 0.8665]], "relaxed_in": "r²SCAN", "starting_structure": "a calculated one from the Materials Project"}, "values": {"filled_shells": {"La 5d": {"electrons_per_atom": 2.2, "centre_eV": -2.69, "lower_mark_eV": -8.0, "upper_mark_eV": -0.4}, "La 4f": {"electrons_per_atom": 0.2, "centre_eV": -1.82, "lower_mark_eV": -5.2, "upper_mark_eV": -0.3}, "Mn 3d": {"electrons_per_atom": 5.6, "centre_eV": -3.22, "lower_mark_eV": -4.4, "upper_mark_eV": -1.2}, "Cu 3d": {"electrons_per_atom": 9.7, "centre_eV": -3.33, "lower_mark_eV": -4.1, "upper_mark_eV": -2.2}, "Ge 4s": {"electrons_per_atom": 1.4, "centre_eV": -9.02, "lower_mark_eV": -10.3, "upper_mark_eV": -4.7}, "Ge 4p": {"electrons_per_atom": 3.2, "centre_eV": -2.99, "lower_mark_eV": -5.5, "upper_mark_eV": -1.0}}, "states_at_the_fermi_level_per_eV_per_atom": 0.53, "mean_states_per_eV_per_atom_in_ranges_from_the_fermi_level": {"−1.5 to 0 eV": 0.45, "−0.3 to 0 eV": 0.43, "0 to 0.3 eV": 0.36, "0 to 1.5 eV": 0.63}, "shares_at_the_fermi_level_percent": {"Mn 3d": 35, "La 5d": 28, "Ge 4p": 19, "La 4f": 3, "Cu 3d": 3, "Ge 4s": 3, "the rest": 8}, "states_at_the_fermi_level_per_eV_per_atom_of_its_element": {"La 5d": 0.76, "La 4f": 0.091, "Mn 3d": 0.62, "Cu 3d": 0.17, "Ge 4s": 0.036, "Ge 4p": 0.26}}, "ground_state": {"method": "r²SCAN", "program": "our DFT code", "energy_above_hull_meV_per_atom": 15, "magnetic_order": "antiferromagnetic", "kind_of_order_is_decided_in_this_method": false}, "notes_on_the_results": {"notes": ["Within 1.5 eV of the Fermi level the density of states, per eV and atom and averaged over about 0.1 eV, is highest (1.35) at the upper end of that range. Within 1.5 eV of the Fermi level it is lowest (0.28) at +0.20 eV.", "The remaining notes are on the crystal's structure and ground state.", "The magnetic order is undecided, since the lowest states are too close to rank with confidence.", "In its magnetic order, a distortion shifts atoms by up to 0.04 Å, which is averaged out in the structure that is given."]}, "run_times": {"this_property": ["Our DFT code, r²SCAN single point with density of states (20 atoms, 243 k-points, 768-point k-mesh for the density of states, spin-polarised): 6.9 min on 16 vCPUs (AMD EPYC)."]}}